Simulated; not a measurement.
{"material": "amorphous Al₂SiO₅", "defect": "Co in place of Al", "method": "These results are calculated by density functional theory, in the hybrid HSE06 unless a key names another functional. The film is modelled by 6 periodic cells, with no surface, which were chosen from 8 for a low energy, a wide gap and few dangling bonds. First the learned potential PET-MAD-S 1.6 quenched them from the melt at about 70 K/ps, with springs to keep hot anions from pairing. r²SCAN then aged each by keeping whichever of over 100 local disturbances lowered it, and r²SCAN+rVV10 relaxed it to zero stress. Plain r²SCAN then relaxed its atoms once more. Each site is a random Al atom of a cell. The film only relaxes about the defect, and isn't melted or annealed with it, so an impurity that was there during growth may be bonded otherwise. Our plane-wave PAW DFT code relaxed each charge at fixed volume and spin, first in r²SCAN (500 eV) from distorted starts and from the neighbouring charges' structures, and then in HSE06 (450 eV) from the best of those, at the k-point (¼, ¼, ¼), with Γ too for the band edges. Spin–orbit coupling and zero-point motion are left out. Charged cells have Kumagai and Oba's correction, and vertical levels that of Gake et al., both in our own code, with the film's dielectric constants from perturbation theory in r²SCAN, at Γ in one to three of its cells.", "known_error": "In our tests, mostly on vacancies, H and main-group guests in oxides and nitrides, a site's thermodynamic level in HSE06 moved by 0.05 eV in VASP at the same structures (root mean square), by 0.2 in a cell four times as large, and by 0.2 with 60% more starts, which moved a mean of six sites by 0.1. Most hardly moved, and a few by 1 eV or more. Those starts moved HSE06's vertical levels by 0.4 eV, and formation energies in both HSE06 and r²SCAN by 0.2, apart from two sites in Si₃N₄. Where we compared them, HSE06's gaps of such cells lay from about 1.5 eV under measured ones (SiO₂ and AlN) to about 1 over (Nb₂O₅), so whether a level near an edge is in a real film's gap isn't settled.", "check_against_measurements": "In HSE06, eleven vertical levels in amorphous oxides were 0.9 eV from measured absorption, photoemission and detrapping energies (root mean square), which misses our bar of 0.6, though an absorption also has the attraction that these leave out. The error in a change was 1.2 eV, against 2.1 for predicting none. HSE06's thermodynamic levels in two silicate glasses failed against redox potentials in melts: under 80% of pairs were in order, and changes were worse than predicting none. A melt compensates each charge and these cells don't, and the errors follow the defect's charge, by about 1 eV for each unit.", "warnings": ["Some of these results are doubtful; see the notes after them."], "definitions": "A level is the Fermi level at which two relaxed charges are equal in energy, whatever barrier lies between them. A vertical level keeps the atoms of its first charge, and has no attraction between electron and hole. Each method's edges are its own highest filled and lowest empty levels of the same cell with nothing added. They can be tail states, and they and the film's own traps can lie on the miscoordinated atoms that a fast quench leaves. U is the level at which a charge gains an electron less that at which it loses one. It is given only at sites where every carrier is on or beside the defect, and the spin on the Co changes in both steps with no bond between anions made or broken, so its mean needn't be the difference of the mean levels. A carrier counts as spread if under about half of it lies in a sphere of 15 atoms' volume. So small a cell can't hold a shallow, hydrogen-like state. A state with no unpaired electron is spin-restricted. Each method has its own state of each charge, which is the lowest that it found, except that one with a spread carrier has to be 0.7 eV lower to count, and one with a carrier trapped elsewhere 0.5 eV. Charges that weren't tried can be lower, as the film itself can trap further carriers. A bond is any contact within 0.45 Å of the covalent radii's sum that no third atom bridges at over 80°. Formation energies have the Fermi level at the method's own valence edge, and exchange atoms with fcc Co and fcc Al. They leave out what the glass itself gained, where undoing the defect shows a gain. If the Co held all the change, its formal valence would be the charge plus 3.", "charges_tried": ["+1", "0", "−1", "−2"], "sites": 6, "levels": [{"charges": "+1/0", "above_valence_edge_in_hse06_ev": {"mean": 0.51, "standard_deviation": 0.28, "sites": 6}, "below_conduction_edge_in_hse06_ev": {"mean": 5.22, "standard_deviation": 0.32, "sites": 6}, "above_valence_edge_by_site_in_hse06_ev": [0.23, 1.01, 0.31, 0.61, 0.39, 0.53], "above_valence_edge_where_all_carriers_are_on_or_beside_the_defect_in_hse06_ev": {"mean": 0.42, "standard_deviation": 0.18, "sites": 4}, "above_valence_edge_in_r2scan_ev": {"mean": 0.14, "standard_deviation": 0.41, "sites": 6}, "notes_on_hse06": ["At 2 of the 6 sites a carrier lies mainly on the film's atoms beyond the defect's first neighbours at charge +1, in a trap that the film has anyway or that the defect made.", "At 1 of the 6 sites the spin changes on the atoms beside the Co, and hardly on the Co itself."]}, {"charges": "0/−1", "above_valence_edge_in_hse06_ev": {"mean": 2.64, "standard_deviation": 0.43, "sites": 6}, "below_conduction_edge_in_hse06_ev": {"mean": 3.1, "standard_deviation": 0.46, "sites": 6}, "above_valence_edge_by_site_in_hse06_ev": [2.76, 1.97, 2.79, 2.88, 2.3, 3.15], "above_valence_edge_in_r2scan_ev": {"mean": 2.15, "standard_deviation": 0.4, "sites": 6}}, {"charges": "−1/−2", "above_valence_edge_in_hse06_ev": {"mean": 6.03, "standard_deviation": 0.42, "sites": 6}, "below_conduction_edge_in_hse06_ev": {"mean": -0.29, "standard_deviation": 0.37, "sites": 6}, "above_valence_edge_by_site_in_hse06_ev": [5.97, 5.42, 6.65, 6.29, 5.84, 5.99], "above_valence_edge_in_r2scan_ev": {"mean": 4.85, "standard_deviation": 0.4, "sites": 6}, "notes_on_hse06": ["At 5 of the 6 sites it lies above the conduction edge, so charge −2 is at best metastable."]}], "vertical_levels": [{"from_charge": "+1", "to_charge": "0", "above_valence_edge_in_hse06_ev": {"mean": 1.75, "standard_deviation": 0.19, "sites": 4}, "below_conduction_edge_in_hse06_ev": {"mean": 4.0, "standard_deviation": 0.28, "sites": 4}, "above_valence_edge_by_site_in_hse06_ev": [1.6, null, 1.6, 1.98, null, 1.82], "notes_on_hse06": ["At 2 of the 6 sites there is no value, as a carrier lay away from the defect, the orbital nearest the gap wasn't the defect's, the changed state wasn't found on it, or a calculation failed. The mean leaves such sites out."]}, {"from_charge": "0", "to_charge": "+1", "above_valence_edge_in_hse06_ev": {"mean": -0.53, "standard_deviation": 0.05, "sites": 2}, "below_conduction_edge_in_hse06_ev": {"mean": 6.19, "standard_deviation": 0.08, "sites": 2}, "above_valence_edge_by_site_in_hse06_ev": [null, null, null, -0.49, null, -0.56], "notes_on_hse06": ["At 4 of the 6 sites there is no value, as a carrier lay away from the defect, the orbital nearest the gap wasn't the defect's, the changed state wasn't found on it, or a calculation failed. The mean leaves such sites out.", "At 2 of the 6 sites it lies within the valence band."]}, {"from_charge": "0", "to_charge": "−1", "above_valence_edge_in_hse06_ev": {"mean": 3.97, "standard_deviation": 0.46, "sites": 6}, "below_conduction_edge_in_hse06_ev": {"mean": 1.77, "standard_deviation": 0.48, "sites": 6}, "above_valence_edge_by_site_in_hse06_ev": [4.25, 3.28, 4.1, 4.24, 3.53, 4.43]}, {"from_charge": "−1", "to_charge": "0", "above_valence_edge_in_hse06_ev": {"mean": 1.22, "standard_deviation": 0.43, "sites": 6}, "below_conduction_edge_in_hse06_ev": {"mean": 4.52, "standard_deviation": 0.45, "sites": 6}, "above_valence_edge_by_site_in_hse06_ev": [1.54, 0.41, 1.33, 1.45, 1.08, 1.53]}, {"from_charge": "−1", "to_charge": "−2", "above_valence_edge_in_hse06_ev": {"mean": 6.9, "sites": 1}, "below_conduction_edge_in_hse06_ev": {"mean": -1.16, "sites": 1}, "above_valence_edge_by_site_in_hse06_ev": [null, 6.9, null, null, null, null], "notes_on_hse06": ["At 5 of the 6 sites there is no value, as a carrier lay away from the defect, the orbital nearest the gap wasn't the defect's, the changed state wasn't found on it, or a calculation failed. The mean leaves such sites out.", "At 1 of the 6 sites it lies within the conduction band."]}, {"from_charge": "−2", "to_charge": "−1", "above_valence_edge_in_hse06_ev": {"mean": 3.93, "standard_deviation": 0.81, "sites": 6}, "below_conduction_edge_in_hse06_ev": {"mean": 1.81, "standard_deviation": 0.8, "sites": 6}, "above_valence_edge_by_site_in_hse06_ev": [2.49, 3.91, 4.51, 4.88, 3.97, 3.82]}], "u_by_charge_in_hse06_ev": {"0": {"mean": 2.43, "standard_deviation": 0.14, "sites": 3}, "−1": {"mean": 3.39, "standard_deviation": 0.34, "sites": 6}}, "states_in_hse06": [{"charge": "+1", "sites_by_where_its_carriers_lie": {"on or beside the defect": 4, "some trapped elsewhere in the film": 2}, "sites_where_it_is_the_lowest_of_the_charges_tried_somewhere_in_the_gap": 6, "sites_by_unpaired_electrons": {"3": 4, "5": 2}, "sites_by_element_with_most_spin": {"Co": 6}, "the_guests_spin_and_bonds_are_of": "the 4 of these sites with no carrier elsewhere", "spin_on_the_added_Co_where_the_state_has_unpaired_electrons": {"mean": 2.62, "standard_deviation": 0.4, "sites": 4}, "bonds_of_the_added_Co": {"O": {"mean_number": 4.5, "mean_length_angstrom": 1.83}}, "formation_energy_in_r2scan_ev": {"mean": 5.48, "standard_deviation": 0.41, "sites": 6}}, {"charge": "0", "sites_by_where_its_carriers_lie": {"on or beside the defect": 6}, "sites_where_it_is_the_lowest_of_the_charges_tried_somewhere_in_the_gap": 6, "sites_by_unpaired_electrons": {"4": 6}, "sites_by_element_with_most_spin": {"Co": 6}, "spin_on_the_added_Co_where_the_state_has_unpaired_electrons": {"mean": 3.19, "standard_deviation": 0.02, "sites": 6}, "bonds_of_the_added_Co": {"O": {"mean_number": 4.5, "mean_length_angstrom": 1.91}}, "formation_energy_in_r2scan_ev": {"mean": 5.62, "standard_deviation": 0.14, "sites": 6}}, {"charge": "−1", "sites_by_where_its_carriers_lie": {"on or beside the defect": 6}, "sites_where_it_is_the_lowest_of_the_charges_tried_somewhere_in_the_gap": 6, "sites_by_unpaired_electrons": {"3": 6}, "sites_by_element_with_most_spin": {"Co": 6}, "spin_on_the_added_Co_where_the_state_has_unpaired_electrons": {"mean": 2.73, "standard_deviation": 0.01, "sites": 6}, "bonds_of_the_added_Co": {"O": {"mean_number": 4.3, "mean_length_angstrom": 1.99}}, "formation_energy_in_r2scan_ev": {"mean": 7.77, "standard_deviation": 0.35, "sites": 6}}, {"charge": "−2", "sites_by_where_its_carriers_lie": {"on or beside the defect": 6}, "sites_where_it_is_the_lowest_of_the_charges_tried_somewhere_in_the_gap": 1, "sites_by_unpaired_electrons": {"2": 6}, "sites_by_element_with_most_spin": {"Co": 6}, "spin_on_the_added_Co_where_the_state_has_unpaired_electrons": {"mean": 2.08, "standard_deviation": 0.18, "sites": 6}, "bonds_of_the_added_Co": {"O": {"mean_number": 3.7, "mean_length_angstrom": 2.03}, "Al": {"mean_number": 0.3, "mean_length_angstrom": 2.52}, "Si": {"mean_number": 0.2, "mean_length_angstrom": 2.31}}, "formation_energy_in_r2scan_ev": {"mean": 12.62, "standard_deviation": 0.68, "sites": 6}}], "film": {"cells": 6, "atoms_in_a_cell": {"Al": 28, "O": 70, "Si": 14}, "atoms_of_all_its_cells_by_number_of_bonds_in_r2scan": {"Al": {"4": 94, "5": 68, "6": 6}, "O": {"2": 172, "3": 244, "4": 4}, "Si": {"4": 80, "5": 4}}, "density_in_r2scan_rvv10_g_per_cm3": 2.79, "static_dielectric_constant_in_r2scan": 6.5, "electronic_dielectric_constant_in_r2scan": 2.54, "gap_in_hse06_ev": 5.74, "gap_in_r2scan_ev": 4.6, "cells_found_to_trap_one_hole_stably_with_nothing_added_in_hse06": "6 of 6", "level_of_that_hole_above_valence_edge_in_hse06_ev": {"mean": 0.53, "standard_deviation": 0.25, "sites": 6}, "cells_found_to_trap_one_electron_stably_with_nothing_added_in_hse06": "3 of 6"}, "notes_on_the_results": {"warnings": ["HSE06 often shares a hole between two O in silica, as at five of our six sites of Al there, where spin resonance finds it on one."]}, "run_times": ["a batch of r²SCAN relaxations in our DFT code, 98 runs (112 atoms): 14 to 1,579 s each on 16 vCPUs (AMD EPYC, Intel Xeon).", "a batch of r²SCAN single points in our DFT code, 6 runs (112 atoms): 9 to 12 s each on 16 vCPUs (AMD EPYC).", "a batch of HSE06 relaxations in our DFT code, 40 runs (112 atoms): 47 to 2,480 s each on 16 vCPUs (AMD EPYC).", "a batch of HSE06 single points in our DFT code, 12 runs (112 atoms): 20 to 3,544 s each on 16 vCPUs (AMD EPYC)."]}